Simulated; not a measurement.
{"formula": "BSe2", "space_group": "P2_1/c", "property": "electric field gradients and quadrupole couplings", "method": {"name": "r²SCAN+rVV10", "program": "dft", "known_error": "In our tests on 74 crystals, 83 quadrupole couplings of various elements lay typically 10% from the measured ones, and within 25% four times in five, though small ones can be far off."}, "notes": ["The gradients are for atoms at rest. Vzz is the tensor's principal value of largest size. A coupling is the size of eQVzz/h, for the isotope's tabulated quadrupole moment Q (Stone, IAEA, INDC(NDS)-0833, 2021). A site's number counts its element's sites in the structure's order.", "The remaining notes are on the crystal's structure and ground state.", "The gap in r²SCAN+rVV10 is typically 20 to 30% too narrow, by our tests."], "structure": {"cell": {"a": 7.234, "b": 11.209, "c": 8.024, "beta": 118.05}, "sites": [["B", "4e", 0.0156, 0.1319, 0.251], ["B", "4e", 0.1819, 0.6343, 0.767], ["Se", "4e", 0.0778, 0.1981, 0.7592], ["Se", "4e", 0.2487, 0.5763, 0.2766], ["Se", "4e", 0.251, 0.0348, 0.2758], ["Se", "4e", 0.4047, 0.7371, 0.7879]], "relaxed_in": "r²SCAN+rVV10", "starting_structure": "a calculated one from the Materials Project"}, "values": {"sites": {"B1": {"Vzz_1e21_V_per_m2": 1.9, "asymmetry": 0.1, "Vzz_axis": "at 90° to its shortest bond (to Se)", "isotope": "11B", "quadrupole_coupling_size_MHz": 1.86, "highest_NQR_line_MHz": 0.932}, "B2": {"Vzz_1e21_V_per_m2": 1.95, "asymmetry": 0.04, "Vzz_axis": "at 90° to its shortest bond (to Se)", "isotope": "11B", "quadrupole_coupling_size_MHz": 1.91, "highest_NQR_line_MHz": 0.958}, "Se1": {"Vzz_1e21_V_per_m2": 22.9, "asymmetry": 0.46}, "Se2": {"Vzz_1e21_V_per_m2": 47.7, "asymmetry": 0.63}, "Se3": {"Vzz_1e21_V_per_m2": 25.1, "asymmetry": 0.7}, "Se4": {"Vzz_1e21_V_per_m2": 47.4, "asymmetry": 0.61}}}, "ground_state": {"method": "r²SCAN+rVV10", "program": "dft", "energy_above_hull_meV_per_atom": 0, "magnetic_order": "none"}, "notes_on_the_results": {"notes": ["By Löwdin's projections, B1's p orbital along the axis of Vzz holds 0.67 electrons, and the two across it 0.83 each on average; B2's p orbital along the axis of Vzz holds 0.67 electrons, and the two across it 0.84 each on average. These counts move charge from anions to cations, so they compare only between sites with like neighbours, and to about 0.03 electron. In our tests an imbalance of under 0.2 electron followed the gradient poorly."]}, "run_times": {"this_property": ["r²SCAN+rVV10 single point with electric field gradients (24 atoms, 90 k-points): 25 s on 16 vCPUs (AMD EPYC).", "r²SCAN+rVV10 single point (24 atoms, 90 k-points): 34 s on 16 vCPUs (AMD EPYC).", "Together these used 16 vCPU-minutes."]}}